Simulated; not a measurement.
{"conductor": "CoSi (B20)", "space_group": "P2_13 (198)", "shape": "a free-standing (100) film with both faces ending in Co and Si that, as cut, lies 0.87 Å above the next layer, of Co and Si", "atoms_in_the_bare_cut's_repeat": "Co2Si2", "nominal_thickness_nm_at_r²SCAN's_lattice": 0.22, "series": ["The (100) films of CoSi (B20) with both faces ending in Co and Si that, as cut, lies 0.87 Å above the next layer, of Co and Si"], "about": "The ballistic conductance counts the channels that are open along the current, with the atoms at rest. It's the most that this perfect periodic structure could pass, with ideal contacts, and isn't a resistivity: a real line conducts far less once it's longer than a mean free path, and roughness can scatter its surface's states most.", "method": "Plane-wave PAW DFT in VASP, in r²SCAN, PBEsol and RPBE, at 450 eV, with the datasets Si and Co, about 15 Å of vacuum and no dipole correction. The structure is r²SCAN's, and in PBEsol and RPBE it's scaled evenly to that method's own bulk volume, without being relaxed again. The self-consistent run, which gives the work function, has a Gaussian smearing of 0.06 eV, and k-points that span 60 Å or more. In its fixed potential we took the bands and their slopes at 3240 k-points in r²SCAN, on a mesh that is 3 times as fine near the Fermi level. Our own script then continued each level linearly across its cell of that mesh, found the chemical potential at 300 K, and averaged the number of open channels over the electrons' energies. The bulk's values are calculated likewise, along the same direction. The nominal thickness is that of a layer that holds the conductor's atoms at the bulk's mean volume for an atom. The excess energy is at 0 K, over as much of the bulk crystal as its atoms make. 1 fΩ m² is 10⁻¹⁵ Ω m², and one quantum is 77.5 µS.", "structure_found_by": "It's a flat cut through the crystal. It keeps r²SCAN's bulk lattice along its plane, in the shortest repeat. PBEsol relaxed all its atoms, both as cut and from a shaken start with no symmetry. The shaken one ended 0.078 eV lower, and r²SCAN then relaxed that. Longer repeats and other packings weren't searched, so it needn't be the lowest form, and a real film might reconstruct or break up. r²SCAN's relaxation has 0.1 eV of smearing, and k-points that span 40 Å or more. With those it also tried a start with parallel moments and one with mixed signs. The cell is 0.382 eV lower with moments, so it was relaxed again with them, and the other methods start from those. Each method's final run also started from larger moments, whose state is taken, with no further relaxation, if it's over 3 meV lower. Another magnetic order may be lower still.", "tests": "Our sums gave free electrons' exact conductance within 1% in one, two and three dimensions, but they can miscount at a node or a small gap, usually upwards, unless the mesh there is very fine. Several metals' bulk conductances are within about 1% of those that a second code, our DFT code, gave by another method, and CoSi's and CuAl2's within 3%. A finer mesh moved most tested bulks' by at most about 1%. In seven films, of Cu, Ru, Mo, NiAl, MoP, CoSi and NbAs, a cutoff of 600 eV, 5 Å more vacuum, denser k-points or a finer mesh for the bands moved r²SCAN's conductance by at most 1.1%, its excess energy by 0.4% and its work function by 0.03 eV (0.7%). ", "lab_check": "The conductance hasn't been checked against measurements. The work functions missed our check, on 24 clean faces of ten elements, in films of 1.5 nm or more, against Derry, Kern and Worth's recommended values (as arXiv:1902.07811 quotes them). On average r²SCAN's were 0.28 eV (5.9%) off, PBEsol's 0.20 eV (4.2%) and RPBE's 0.41 eV (8.7%), mostly too low, where our mark was 5%. Their changes between faces were 38 to 43% off, against a mark of 35%, though about 89% had the right sign.", "doubts": ["Some of these results are doubtful; see the notes after them."], "results": {"r²SCAN": {"ballistic_conductance_along": {"[010]": {"in_quanta_of_2e2_over_h_per_nm_of_width": 3.98, "per_area_of_the_cross_section_per_fOhm_m2": 1.41, "the_bulk's_per_fOhm_m2": 0.0657, "over_the_bulk's": 21.4, "quanta_with_the_chemical_potential_shifted_by_eV": {"-0.2": 3.03, "-0.1": 3.56, "+0.1": 4.33, "+0.2": 4.3}, "percent_in_the_up_spin": 52, "conductivity_over_the_bulk's_if_all_states_had_one_lifetime": 81.1}, "[001]": {"in_quanta_of_2e2_over_h_per_nm_of_width": 4.0, "per_area_of_the_cross_section_per_fOhm_m2": 1.41, "the_bulk's_per_fOhm_m2": 0.0657, "over_the_bulk's": 21.5, "quanta_with_the_chemical_potential_shifted_by_eV": {"-0.2": 3.03, "-0.1": 3.57, "+0.1": 4.36, "+0.2": 4.35}, "percent_in_the_up_spin": 52, "conductivity_over_the_bulk's_if_all_states_had_one_lifetime": 81.8}}, "density_of_states_at_the_chemical_potential_per_eV_and_atom_of_the_conductor": 0.765, "the_bulk's_density_of_states": 0.141, "work_function_eV": 4.5, "excess_energy_eV_per_atom": 1.166, "excess_energy_per_nominal_surface_J_m2": 1.95, "moments_in_the_atoms'_spheres_muB": {"least": -0.04, "most": 1.2, "sum": 2.32}}, "PBEsol": {"lengths_scaled_by": 1.0007, "ballistic_conductance_along": {"[010]": {"in_quanta_of_2e2_over_h_per_nm_of_width": 3.07, "per_area_of_the_cross_section_per_fOhm_m2": 1.08, "the_bulk's_per_fOhm_m2": 0.0757, "over_the_bulk's": 14.3, "quanta_with_the_chemical_potential_shifted_by_eV": {"-0.2": 2.45, "-0.1": 2.32, "+0.1": 3.13, "+0.2": 2.76}, "percent_in_the_up_spin": 44, "conductivity_over_the_bulk's_if_all_states_had_one_lifetime": 34.5}, "[001]": {"in_quanta_of_2e2_over_h_per_nm_of_width": 3.08, "per_area_of_the_cross_section_per_fOhm_m2": 1.09, "the_bulk's_per_fOhm_m2": 0.0757, "over_the_bulk's": 14.4, "quanta_with_the_chemical_potential_shifted_by_eV": {"-0.2": 2.46, "-0.1": 2.33, "+0.1": 3.14, "+0.2": 2.77}, "percent_in_the_up_spin": 44, "conductivity_over_the_bulk's_if_all_states_had_one_lifetime": 34.7}}, "density_of_states_at_the_chemical_potential_per_eV_and_atom_of_the_conductor": 1.47, "the_bulk's_density_of_states": 0.159, "work_function_eV": 5.11, "excess_energy_eV_per_atom": 1.337, "excess_energy_per_nominal_surface_J_m2": 2.23, "moments_in_the_atoms'_spheres_muB": {"least": -0.02, "most": 0.56, "sum": 1.08}}, "RPBE": {"lengths_scaled_by": 1.0161, "ballistic_conductance_along": {"[010]": {"in_quanta_of_2e2_over_h_per_nm_of_width": 2.67, "per_area_of_the_cross_section_per_fOhm_m2": 0.928, "the_bulk's_per_fOhm_m2": 0.0754, "over_the_bulk's": 12.3, "quanta_with_the_chemical_potential_shifted_by_eV": {"-0.2": 3.05, "-0.1": 2.39, "+0.1": 3.61, "+0.2": 3.15}, "percent_in_the_up_spin": 55, "conductivity_over_the_bulk's_if_all_states_had_one_lifetime": 39.4}, "[001]": {"in_quanta_of_2e2_over_h_per_nm_of_width": 2.67, "per_area_of_the_cross_section_per_fOhm_m2": 0.931, "the_bulk's_per_fOhm_m2": 0.0754, "over_the_bulk's": 12.3, "quanta_with_the_chemical_potential_shifted_by_eV": {"-0.2": 3.07, "-0.1": 2.4, "+0.1": 3.61, "+0.2": 3.15}, "percent_in_the_up_spin": 55, "conductivity_over_the_bulk's_if_all_states_had_one_lifetime": 39.5}}, "density_of_states_at_the_chemical_potential_per_eV_and_atom_of_the_conductor": 0.682, "the_bulk's_density_of_states": 0.172, "work_function_eV": 4.79, "excess_energy_eV_per_atom": 1.04, "excess_energy_per_nominal_surface_J_m2": 1.68, "moments_in_the_atoms'_spheres_muB": {"least": -0.03, "most": 0.69, "sum": 1.32}}, "PBEsol+SOC": {"no_result": "It's magnetic in PBEsol, and we added spin–orbit coupling only where there are no moments."}}, "agreement_on_the_conductance_per_area": {"[010]": {"range_across_methods_as_percent_of_their_mean": 42, "it_is": "above the bulk's in every method"}, "[001]": {"range_across_methods_as_percent_of_their_mean": 42, "it_is": "above the bulk's in every method"}}, "inside_the_film": {"about": "In r²SCAN. The shares of the conductance along [010] weigh each state by its projections on the atoms' spheres, which favour d orbitals.", "layers": 4, "spacings_of_the_top_layers_in_the_bulk_and_here_A": [[0.047, 0.002], [0.821, -0.006], [0.047, 0.002]], "percent_of_the_conductance_by_layer_from_the_top": [["Co", 42.9], ["Si", 7.1], ["Si", 7.1], ["Co", 42.9]]}, "structure_in_r²SCAN": {"repeat_A": [[4.3833, 0.0, 0.0], [0.0, 4.3833, 0.0]], "currents'_directions": {"[010]": [1.0, 0.0, 0.0], "[001]": [0.0, 1.0, 0.0]}, "atoms_A": [["Co", 5.267, 4.824, 7.894], ["Si", 5.757, 2.616, 7.896], ["Si", 7.444, 5.307, 7.89], ["Co", 3.55, 3.099, 7.892]], "their_moments_muB": [1.2, -0.04, -0.04, 1.2]}, "notes_on_the_results": {"doubts": ["The density hadn't fully settled in the relaxation's last step, so the structure and the moments that are listed with it are less sure.", "It has moments in r²SCAN, unlike the bulk in these runs. r²SCAN tends to overestimate a metal's moments, so they may be too large or spurious.", "The methods differ by over half on the largest moment, which is part of their spread."]}, "run_times": ["r²SCAN relaxation of a bulk crystal, in VASP, 2 runs (8 atoms): 38 to 70 s each on 16 vCPUs (AMD EPYC).", "r²SCAN bands of a bulk crystal, in VASP (8 atoms): 986 s on 32 vCPUs (Intel Xeon).", "PBEsol relaxation of a bulk crystal, in VASP, 2 runs (8 atoms): 15 to 37 s each on 16 vCPUs (AMD EPYC).", "PBEsol bands of a bulk crystal, in VASP (8 atoms): 560 s on 32 vCPUs (AMD EPYC).", "RPBE relaxation of a bulk crystal, in VASP, 2 runs (8 atoms): 25 to 71 s each on 16 vCPUs (AMD EPYC).", "RPBE bands of a bulk crystal, in VASP (8 atoms): 476 s on 32 vCPUs (Intel Xeon).", "PBEsol bands with spin–orbit coupling of a bulk crystal, in VASP (8 atoms): 2,521 s on 32 vCPUs (AMD EPYC).", "PBEsol relaxation of a film, in VASP, 2 runs (4 atoms): 107 to 359 s each on 16 vCPUs (AMD EPYC).", "r²SCAN relaxation of a film, in VASP, 2 runs (4 atoms): 131 to 656 s each on 16 vCPUs (AMD EPYC).", "r²SCAN single point of a film, in VASP, 3 runs (4 atoms): 248 to 453 s each on 16 vCPUs (AMD EPYC).", "r²SCAN bands of a film, in VASP (4 atoms): 9,886 s on 16 vCPUs (AMD EPYC).", "r²SCAN single point of a bulk crystal, in VASP (8 atoms): 175 s on 16 vCPUs (AMD EPYC).", "PBEsol bands of a film, in VASP (4 atoms): 2,640 s on 16 vCPUs (AMD EPYC).", "PBEsol single point of a film, in VASP (4 atoms): 163 s on 16 vCPUs (AMD EPYC).", "PBEsol single point of a bulk crystal, in VASP (8 atoms): 135 s on 16 vCPUs (Intel Xeon).", "RPBE bands of a film, in VASP (4 atoms): 3,221 s on 16 vCPUs (Intel Xeon).", "RPBE single point of a film, in VASP (4 atoms): 399 s on 16 vCPUs (Intel Xeon).", "RPBE single point of a bulk crystal, in VASP (8 atoms): 84 s on 16 vCPUs (AMD EPYC)."]}